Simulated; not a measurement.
{"formula": "GdCu2Zn3", "space_group": "P6/mmm", "property": "relaxed structure and formation energy", "method": {"name": "r²SCAN", "program": "dft", "known_error": "On alloys and other crystals with few anions or none in our tests, it missed measured formation enthalpies by 0.05 eV per atom and volumes by 1.5% on average. Its competing phases and elements may have used any of our builds. Put on one zero, their energies agreed within 0.13 meV per atom in nine of ten, but about one magnetic run in fifty ended in another state."}, "notes": ["A learned potential took the relaxation's first steps, and DFT finished it. No distortion of lower symmetry was looked for, except any that an order of spins or orbitals brings, so the crystal may be unstable against one.", "The hull is built from a list of measured and predicted phases of these elements, in the same method. Most of those were relaxed by a learned potential and then loosely by DFT, which in a few left the potential's cell as it was.", "In our tests the cohesive energies of 22 transition metals missed by 0.4 eV per atom on average, and a compound carries its elements' errors in proportion.", "The states at the Fermi level are averaged over about 0.1 eV.", "The formation energy is relative to ferromagnetic hcp Gd, fcc Cu and hcp Zn.", "Our list of phases has no other structure of this formula, so none was compared.", "r²SCAN can choose the wrong magnetic order in a metal."], "caution": "Some of these results are doubtful; see the notes after them.", "values": {"formation_energy_eV_per_atom": -0.319, "energy_above_hull_meV_per_atom": 0, "cohesive_energy_eV_per_atom": 3.02, "band_gap_eV": 0.0, "states_at_fermi_level_per_eV_per_atom": 0.46, "unenhanced_sommerfeld_coefficient_mJ_per_K2_per_mol_of_atoms": 1.09, "density_g_per_cm3": 8.41, "volume_Å3_per_atom": 15.82, "magnetic_order": "antiferromagnetic", "kind_of_order_is_decided_in_this_method": true, "net_moment_μB_per_formula_unit": 0.0, "dimensions_of_bonding": 3, "is_polar": false, "nearest_neighbours_Å": {"Cu–Zn": 2.55, "Gd–Cu": 2.97}, "neighbours": {"Gd": "6 Cu at 2.97 Å and 12 Zn at 3.30 Å", "Cu": "6 Zn at 2.55 Å, 3 Gd at 2.97 Å and 3 Cu at 2.97 Å", "Zn": "4 Cu at 2.55 Å, 4 Zn at 2.57 Å and 4 Gd at 3.30 Å [icosahedron]"}, "lowest_mixture_of_other_formulas": [{"formula": "GdCuZn4", "space_group": "P-6m2", "share_of_atoms": 0.5, "formation_energy_eV_per_atom": -0.329, "structure_is_by_analogy": true}, {"formula": "GdCu3Zn2", "space_group": "Cmmm", "share_of_atoms": 0.5, "formation_energy_eV_per_atom": -0.271, "structure_is_by_analogy": true}], "energy_above_that_mixture_meV_per_atom": -18}, "structure": {"cell": {"a": 5.141, "c": 4.146}, "sites": [["Gd", "1a", 0, 0, 0], ["Cu", "2c", "1/3", "2/3", 0], ["Zn", "3g", 0.5, 0, 0.5]], "relaxed_in": "r²SCAN", "before_relaxation": {"source": "a calculated one from the Open Quantum Materials Database", "space_group": "P6/mmm", "cell": {"a": 5.164, "c": 4.196}, "sites": [["Gd", "1a", 0, 0, 0], ["Cu", "2c", "1/3", "2/3", 0], ["Zn", "3g", 0.5, 0, 0.5]]}}, "notes_on_the_results": {"notes": ["The relaxed crystal is itself among the listed phases, one built by analogy with a form of CeCu₂Zn₃.", "A non-collinear magnetic order, of which none was calculated, is likely to be lower."]}, "run_times": {"relaxation_and_ground_state": ["The learned potential PET-OMat, first guess at the structure, which DFT may not use (6 atoms): 12 s on 4 vCPUs (AMD EPYC).", "r²SCAN single point, 9 runs (spin-polarised): from 9 s (6 atoms, 490 k-points, light settings) to 49 s (12 atoms, 216 k-points, light settings) on 4 vCPUs (Intel Xeon), summing to 3.1 min.", "r²SCAN single point, 2 runs (12 atoms, spin-polarised): 34 s (600 k-points) and 54 s (240 k-points, light settings) on 16 vCPUs (Intel Xeon).", "r²SCAN relaxation (6 atoms, 441 k-points, spin-polarised, 6 steps): 25 s on 4 vCPUs (Intel Xeon).", "r²SCAN relaxation, 2 runs (spin-polarised, 4 steps): 10 s (6 atoms, 1,200 k-points) and 42 s (12 atoms, 600 k-points) on 16 vCPUs (Intel Xeon).", "r²SCAN single point with band energies (12 atoms, 600 k-points, bands at 225 k-points, spin-polarised): 39 s on 16 vCPUs (Intel Xeon).", "Together these used 62 vCPU-minutes."]}}